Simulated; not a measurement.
{"formula": "CuAuF5", "space_group": "P-1", "property": "effective masses", "method": {"name": "r²SCAN without spin–orbit coupling or phonons, as the bare bands' conductivity masses, averaged over each edge's carriers at 300 K", "program": "The DFT code and BoltzTraP2 26.3.1"}, "notes": ["A carrier's mass is the harmonic mean over directions.", "The distance to the next band is the least at one k-point, among the states within 0.1 eV of the edge.", "Spin–orbit coupling on its heavy atoms can change the masses markedly.", "The moments are held in their order, which a real crystal may have lost at 300 K. Another order, even of nearly the same energy, can halve or double a heavy mass.", "Values are capped at 50 mₑ. A heavier mass is only rough, and the interpolation's noise can make it far too light.", "The remaining notes are on the crystal's structure and ground state.", "r²SCAN can choose the wrong magnetic order, or give one to a crystal that really has none."], "caution": "Some of these results are doubtful; see the notes after them.", "structure": {"cell": {"a": 3.718, "b": 4.99, "c": 5.493, "alpha": 89.89, "beta": 83.06, "gamma": 71.29}, "sites": [["Cu", "1a", 0, 0, 0], ["Au", "1g", 0, 0.5, 0.5], ["F", "1d", 0.5, 0, 0], ["F", "2i", 0.1414, 0.6355, 0.1828], ["F", "2i", 0.1772, 0.7735, 0.6595]], "relaxed_in": "r²SCAN", "starting_structure": "a measured one from the Crystallography Open Database"}, "values": {"electron_mass_mₑ": 2.5, "electron_masses_by_direction_mₑ": {"at 26° from c": 1.3, "at 26° from b": 2.2, "normal to the bc plane": "over 50"}, "electron_density_of_states_mass_mₑ": 3.9, "effective_density_of_conduction_states_at_300_K_per_cm3": 1.9e+20, "distance_to_the_next_conduction_band_of_its_spin_eV": 0.65, "hole_mass_mₑ": 9.9, "hole_masses_by_direction_mₑ": {"at 4° from b": 4.3, "at 8° from the normal to the ab plane": 17, "at 14° from the normal to the bc plane": "over 50"}, "hole_density_of_states_mass_mₑ": 15, "effective_density_of_valence_states_at_300_K_per_cm3": 1.4e+21, "distance_to_the_next_valence_band_of_its_spin_eV": 0.63}, "ground_state": {"method": "r²SCAN", "program": "dft", "energy_above_hull_meV_per_atom": 0, "magnetic_order": "antiferromagnetic"}, "notes_on_the_results": {"notes": ["Electrons: 1.34 mₑ at 26° from c, 2.23 at 26° from b and 74 normal to the bc plane, with a harmonic mean of 2.49. Their density-of-states mass, with all bands and valleys, is 3.86 mₑ. At the edge's own wavevector, the next band of its spin lies 0.74 eV higher. Among the states within 0.1 eV of the edge, that vertical distance falls to about 0.65 eV.", "Holes: 4.34 mₑ at 4° from b, 17.0 at 8° from the normal to the ab plane and 70 at 14° from the normal to the bc plane, with a harmonic mean of 9.88. Their density-of-states mass, with all bands and valleys, is 14.5 mₑ. At the edge's own wavevector, the next band of its spin lies 0.75 eV lower. Among the states within 0.1 eV of the edge, that vertical distance falls to about 0.63 eV.", "The gap of these bands, 0.74 eV, is well under HSE06's, 3.18, but HSE06 can overstate the gaps of such compounds, so either may be the nearer.", "The magnetic cell is twice as large as the crystal's primitive cell. That folds the bands, so the next band can be the same one, brought from another wavevector.", "The remaining notes are on the crystal's structure and ground state.", "Without a U, the gap in r²SCAN of a compound with moments on an open d shell can be several times too narrow."], "on_the_method": {"known_error": "We have no test on magnets or on bands as narrow as its holes', whose masses depend strongly on the functional, and whose real carriers often hop as small polarons."}}, "run_times": {"this_property": ["r²SCAN single point with band energies, 5 runs (14 atoms, 240 k-points, spin-polarised): from 33 s (bands at 141 k-points) to 74 s (bands at 305 k-points) on 16 vCPUs, summing to 3.5 min.", "BoltzTraP2, band interpolation and Boltzmann transport (14 atoms, 4 bands, 614 irreducible k-points): 10 s on 4 vCPUs (AMD EPYC).", "Together these used 57 vCPU-minutes."]}}